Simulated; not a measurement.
{"formula": "Ag3Mn3VSe8", "space_group": "R-3m", "property": "magnetic moments under pressure", "method": {"name": "r²SCAN, from cells of slightly less and more volume with the shape and atoms relaxed, at 0 K", "program": "dft", "known_error": "In our tests of r²SCAN on three strongly magnetic metals, the net moment's fall with pressure was within 12% of the measured one in two of them, but three times too small in YFe₂, and in 29 crystals whose d ln m/d ln V was 1 or more, another meta-GGA found no magnetic order in half, and typically differed by a factor of two in the rest."}, "notes": ["The remaining notes are on the crystal's structure and ground state.", "Without a U, r²SCAN can turn an insulating sulfide or selenide with moments into a metal, as r²SCAN did GaV₄S₈ in our tests, though most such metals had no gap in HSE06 either.", "r²SCAN can give a metal moments that are too large, or that the real one lacks, and can choose the wrong order."], "caution": "Some of these results are doubtful; see the notes after them.", "structure": {"cell": {"a": 7.414, "c": 19.765}, "sites": [["Ag", "9d", 0.5, 0, 0.5], ["Mn", "9e", 0.5, 0, 0], ["V", "3a", 0, 0, 0], ["Se", "6c", 0, 0, 0.2586], ["Se", "18h", 0.1647, 0.8353, 0.0727]], "relaxed_in": "r²SCAN", "starting_structure": "a calculated one from the Alexandria database"}, "values": {"log_moment_slope_with_log_volume": 0.37, "hydrostatic_bulk_modulus_GPa": 62.0}, "ground_state": {"method": "r²SCAN", "program": "dft", "energy_above_hull_meV_per_atom": 23, "magnetic_order": "ferromagnetic"}, "notes_on_the_results": {"notes": ["With 2% less and more volume (steps of 0.02 in ln V), and the shape and atoms relaxed, in the same magnetic order, the pressure changes by +1.30 and −1.18 GPa, which is a bulk modulus of 62.0 GPa. Each 1% of volume changes a by 0.29% and c by 0.42%.", "The integral of the spin density's size, which is 1.10 μB per atom, changes by −0.75% when squeezed and by +0.74% when stretched, so d ln m/d ln V is 0.37. The net moment doesn't change.", "Its elastic constants didn't settle whether the structure is mechanically stable, and these results are for it with its symmetry kept.", "The remaining notes are on the crystal's structure and ground state.", "The V ions lie on a symmetry axis and, by a rough count from the net moment, may have their d level partly filled, and no run started from a Jahn–Teller distortion that alternates from ion to ion. So r²SCAN could have missed a gap that needs such a distortion, or an order of the orbitals or charges."]}, "run_times": {"this_property": ["r²SCAN relaxation in a fixed cell, 5 runs (15 atoms, 7×7×7 k-mesh, spin-polarised): from 91 s (1 step) to 4.2 min (5 steps) on 16 vCPUs (AMD EPYC), summing to 14 min."]}}